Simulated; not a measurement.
{"formula": "Ti3SnO8", "space_group": "Immm", "property": "spin–orbit splittings at the band edges", "method": {"name": "r²SCAN with spin–orbit coupling", "program": "dft", "known_error": "In our tests on 11 semiconductors with no atom heavier than tellurium, r²SCAN's split-off energies were typically 5% under the measured ones (in Carrier and Wei, arXiv:cond-mat/0403409), while its gaps are usually too narrow, and its spin splittings have had only one test against measurement (Sakano et al., arXiv:1205.3005)."}, "notes": ["The bands, and so the gap, were made self-consistent with spin–orbit coupling, with no atom moved.", "The crystal has an inversion, which with time reversal keeps every level twofold, so no band's spins are split.", "The remaining notes are on the crystal's structure and ground state.", "Another structure of this formula, one from Alexandria in space group P2, lies 14 meV per atom below the crystal.", "The gap in r²SCAN is typically 20 to 30% too narrow, by our tests."], "structure": {"cell": {"a": 6.032, "b": 6.565, "c": 6.568}, "sites": [["Ti", "2a", 0, 0, 0], ["Ti", "4f", 0.2513, 0.5, 0], ["Sn", "2b", 0, 0.5, 0.5], ["O", "4i", 0, 0, 0.3072], ["O", "4j", 0.5, 0, 0.3105], ["O", "8n", 0.2384, 0.1997, 0]], "relaxed_in": "r²SCAN", "starting_structure": "an ordered model of a disordered alloy, made by putting other elements into a structure from the Materials Project or the Crystallography Open Database and relaxing it with the learned potential PET-OMat"}, "values": {"r²SCAN_gap_without_the_coupling_eV": 2.21, "r²SCAN_gap_with_the_coupling_eV": 2.21, "valence_top_at": "Γ", "conduction_bottom_at": "Γ", "valence_spin_splitting_meV": 0, "valence_spin_splitting_coefficient_α_eV_Å": 0, "conduction_spin_splitting_meV": 0, "conduction_spin_splitting_coefficient_α_eV_Å": 0}, "ground_state": {"method": "r²SCAN", "program": "dft", "energy_above_hull_meV_per_atom": 37, "magnetic_order": "none"}, "notes_on_the_results": {"notes": ["Without the coupling, neither edge is a threefold level that lies clear of the other bands, so no split-off energy is given."]}, "run_times": {"this_property": ["r²SCAN+SOC single point with band energies (12 atoms, 4×4×4 k-mesh, with a search for the band edges over many further k-points): 7 s on 16 vCPUs (AMD EPYC)."]}}